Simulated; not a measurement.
{"formula": "Sr14CaLa", "space_group": "P4/mmm", "property": "orbital make-up of the electronic states", "method": {"name": "r²SCAN, with Löwdin's projections of the states", "program": "our DFT code", "known_error": "In our tests on 61 crystals, our DFT code and VASP agreed within 0.05 eV on a centre and 1 point on a share nine times in ten, but another choice of orbitals often changes a share by 10 to 60% of itself, and typically moves a centre by 0.1 eV, or by 0.3 for an early metal's d and 0.7 for a metal's p."}, "notes": ["Our DFT code projects the states on free atoms' orbitals, made orthogonal by Löwdin's method, and our own script averages over energy, so counts and shares are approximate.", "The remaining notes are on the crystal's structure and ground state.", "r²SCAN can give a metal moments that are too large, or that the real one lacks, and can choose the wrong order."], "caution": "The crystal's structure or ground state is in some doubt; see the notes after the results.", "values": {"filled_shells": null, "shares_at_the_fermi_level_percent": null}, "structure": {"cell": {"a": 8.536, "c": 12.057}, "sites": [["Sr", "1a", 0, 0, 0], ["Sr", "1c", 0.5, 0.5, 0], ["Sr", "2e", 0, 0.5, 0.5], ["Sr", "2f", 0, 0.5, 0], ["Sr", "8r", 0.2526, 0.2526, 0.2593], ["Ca", "1b", 0, 0, 0.5], ["La", "1d", 0.5, 0.5, 0.5]], "relaxed_in": "r²SCAN", "starting_structure": "a calculated one from the Alexandria database"}, "ground_state": {"method": "r²SCAN", "program": "our DFT code", "energy_above_hull_meV_per_atom": 39, "magnetic_order": "ferromagnetic", "kind_of_order_is_decided_in_this_method": false}, "notes_on_the_results": {"notes": ["A run for this analysis departs from the ground state's: a moment differs by 0.39 μB. So one of the two isn't converged, or they are in different states. For that reason its figures, which follow, don't count as the crystal's values. Filled states per atom, of the shells that this analysis covers, with their centre, and in brackets their mean energies around the 10% and the 90% mark: La 5d, 2.8 electrons at −0.62 eV (−1.39 to −0.13); La 4f, 0.031 electrons at −0.36 eV (−1.11 to −0.03), which are too few for those energies to count. Energies are from the Fermi level, and states are counted down to −12 eV, or −17 for La 5d. A shell may have gaps between its marks, and a little weight in a distant band can pull either one far out. The d shell of La is wide enough to take in part of its neighbours' states, so its count can be too high. The f shell of La is empty in the free atom, so what is counted in it is mixed in from other states, and depends much on the projection.", "A run for this analysis departs from the ground state's: a moment differs by 0.39 μB. So one of the two isn't converged, or they are in different states. For that reason its figures, which follow, don't count as the crystal's values. States at the Fermi level, per eV and per atom of each element: Sr 4d 0.516, Ca 3d 0.252, La 5d 0.938 and La 4f 0.052. So the states there are 67% Sr 4d, 2% Ca 3d, 9% La 5d and 22% in other orbitals. The d shells of Sr and La are wide enough to take in part of their neighbours' states, so their shares can be too high. All the states, of both spins, per eV and atom: 0.675 at the Fermi level. Below it they average 1.096 over 0.3 eV and 0.903 over 1.5 eV, and above it 1.204 and 2.244. Averaged over about 0.1 eV, the curve that gives those means has 1.167 at its own Fermi level, so the figures at the Fermi level depend much on how the states are smeared and sampled. Within 1.5 eV of the Fermi level, and averaged over about 0.1 eV, that density is highest (3.55) at +1.35 eV. It is lowest (0.63) at the lower end of that range.", "The remaining notes are on the crystal's structure and ground state.", "The magnetic order is undecided, since the states that were compared may fill their orbitals differently."]}, "run_times": {"this_property": ["Our DFT code, r²SCAN single point with density of states, 8 runs (16 atoms, 384-point k-mesh for the density of states, spin-polarised): from 1.9 min (48 k-points) to 6.4 min (245 k-points) on 16 vCPUs (AMD EPYC), summing to 33 min.", "Of these, the runs added for the analysis of the shells (methods run: r²SCAN) used 4.4 vCPU-hours.", "Of these, the runs added for the analysis of the Fermi level (methods run: r²SCAN) used 4.5 vCPU-hours.", "A calculation may also rest on runs that weren't added for it."]}}